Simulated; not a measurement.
{"formula": "Cu2InAlSe3S", "space_group": "P1", "property": "surface energy and band edges", "of": {"face": "(1 0 0)", "terminations": ["Cu, with Se at 0.65 Å beneath it as cut", "Se, with In at 0.69 Å, Se at 1.35 Å and Al at 1.95 Å beneath it as cut"]}, "method": {"name": "r²SCAN on a slab, with HSE06 for the band edges that are marked so", "program": "dft", "known_error": "In our tests on ten faces, ionisation energies were on average 0.4 eV off in HSE06 and 0.8 in r²SCAN, and up to 1.1 and 1.7 too low (MgO), and seven faces' affinities 0.3 and 0.4 eV off on average, and up to 0.9 and 1.2; the surface energy is untested."}, "notes": ["The cut breaks 8.5 Cu–Se (2.43 to 2.46 Å) and 2.8 In–Se (2.59 Å) bonds per nm², for the two new faces together.", "The slab's two sides differ, so its energy and stress are their means, and any pair of numbers is in the order of the terminations.", "The slab is bare and stoichiometric. A learned potential (PET-OMat) chose its cut and starting positions, from which r²SCAN relaxed it, with its middle held. A reconstruction may have been missed.", "The remaining notes are on the crystal's structure and ground state.", "r²SCAN puts Cu's and Ag's filled d levels too high, so such a compound's gap is typically 0.6 to 1.1 eV too narrow, and can close."], "caution": "Some of these results are doubtful; see the notes after them.", "structure": {"cell": {"a": 5.62, "b": 5.626, "c": 6.855, "alpha": 113.94, "beta": 113.94, "gamma": 90.16}, "sites": [["Cu", "1a", 0, 0, 0], ["Cu", "1a", 0.2374, 0.7029, 0.472], ["In", "1a", 0.7251, 0.2295, 0.4848], ["Al", "1a", 0.4758, 0.473, 0.9921], ["Se", "1a", 0.1289, 0.624, 0.7517], ["Se", "1a", 0.5946, 0.0918, 0.7514], ["Se", "1a", 0.8626, 0.8275, 0.2236], ["S", "1a", 0.3441, 0.3604, 0.2231]], "relaxed_in": "r²SCAN", "starting_structure": "a calculated one from the Open Quantum Materials Database", "slab": {"atoms": 32, "thickness_A": 20.1, "surface_cell": {"a": 5.63, "b": 6.85, "gamma": 113.9}}}, "values": {"mean_surface_energy_J_per_m2": 0.44, "ionisation_energy_eV": [5.25, 5.27], "electron_affinity_eV": [4.45, 4.46], "ionisation_energy_hse06_eV": [5.9, 5.83], "electron_affinity_hse06_eV": [4.31, 4.24], "mean_tensile_surface_stress_averaged_over_directions_N_per_m": 0.2, "outer_atoms_move_out_from_slab_middle_A": [{"Cu": -0.96}, {"Se": 0.0}]}, "ground_state": {"method": "r²SCAN", "program": "dft", "energy_above_hull_meV_per_atom": 24, "magnetic_order": "none"}, "notes_on_the_results": {"notes": ["Relaxing moves Cu atoms by up to 1.1 Å, so the values are of a face that has rearranged, and may no longer end as it was cut."]}, "run_times": {"this_property": ["The learned potential PET-OMat, first guess at the structure, which DFT may not use (8 atoms): 10 s on 4 vCPUs (AMD EPYC).", "The learned potential PET-OMat, screening and relaxations of candidate slabs, 3 runs (at most 128 atoms): from 44 s (1 face) to 3.6 min (13 faces) on 16 vCPUs (AMD EPYC), summing to 5.2 min.", "r²SCAN single point, 12 runs (25 k-points, cell with vacuum): from 19 s to 51 s (both of those: 24 atoms) on 16 vCPUs, summing to 8.0 min.", "r²SCAN single point, 7 runs: from 16 s (8 atoms, 175 k-points) to 21 s (24 atoms, 9 k-points, cell with vacuum) on 4 vCPUs (AMD EPYC), summing to 2.1 min.", "r²SCAN relaxation in a fixed cell, 8 runs (16 k-points, cell with vacuum, 5 steps): from 35 s (24 atoms) to 71 s (32 atoms) on 16 vCPUs (Intel Xeon), summing to 6.5 min.", "r²SCAN single point with band energies, 4 runs (32 atoms, 25 k-points, bands at 29 k-points, cell with vacuum): 62 s to 4.2 min each on 16 vCPUs (Intel Xeon), summing to 8.4 min.", "r²SCAN single point with band energies, 2 runs (8 atoms, bands at 1 k-point): 20 s (100 k-points) and 24 s (5×5×5 k-mesh) on 4 vCPUs (Intel Xeon).", "HSE06 single point (8 atoms, 100 k-points): 23 s on 16 vCPUs (AMD EPYC).", "HSE06 single point, 4 runs (24 atoms, 9 k-points, cell with vacuum): 59 s to 2.0 min each on 16 vCPUs (Intel Xeon), summing to 6.1 min.", "Together these used 9.4 vCPU-hours.", "These runs were for 4 cuts of its faces together."]}}